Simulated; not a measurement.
{"material": "amorphous La₄₁Al₂₈Hf₁₇Si₁₄ oxide", "nominal_atomic_percent": {"Al": 10.55, "Hf": 6.4, "La": 15.44, "O": 62.34, "Si": 5.27}, "how_its_cells_were_made": "The learned potential PET-MAD-S 1.6 cooled 6 melts of about 100 atoms (starting temperature 3500 to 3900 K) at 76 to 87 K/ps, with its pressure corrected to DFT's, to 45% of their starting temperature, and then to 300 K in a few ps. VASP, in r²SCAN+rVV10 without spin, then relaxed each glass's atoms and volume at 0 K. Springs kept the hot anions from pairing. So fast a quench leaves more disorder than a real glass has, and the composition may really crystallise or unmix.", "cell": "Number 4 of 6. One cell's values scatter about the glass's.", "atoms_in_the_cell": {"Al": 10, "Hf": 7, "La": 16, "O": 63, "Si": 5}, "structure": {"method": "A learned potential's quench, last relaxed in r²SCAN+rVV10 by our DFT code.", "cubic_cell_side_angstrom": 11.194, "positions_angstrom": {"Al": [[1.9, 5.73, 2.73], [1.2, 10.22, 8.67], [3.65, 1.98, 6.6], [4.11, 10.99, 7.94], [0.82, 8.77, 3.42], [5.85, 8.51, 4.67], [4.12, 1.58, 1.54], [9.19, 4.01, 3.43], [10.65, 9.77, 5.78], [6.09, 7.6, 7.13]], "Hf": [[9.36, 4.59, 8.56], [8.53, 1.66, 1.13], [3.43, 5.21, 10.98], [3.68, 4.84, 7.01], [9.25, 9.82, 1.54], [2.85, 8.12, 9.85], [6.71, 0.5, 3.33]], "La": [[3.84, 8.16, 2.02], [7.16, 3.51, 5.96], [6.79, 6.37, 10.2], [5.6, 2.74, 9.39], [9.12, 6.98, 5.06], [7.31, 10.8, 6.66], [5.84, 10.47, 10.88], [1.61, 2.69, 9.1], [5.97, 4.68, 2.4], [0.25, 3.79, 5.6], [0.76, 2.99, 1.77], [10.88, 6.97, 0.35], [1.26, 10.67, 0.54], [9.54, 8.68, 8.65], [2.83, 0.05, 4.02], [2.89, 8.32, 6.1]], "O": [[0.84, 9.01, 9.97], [3.63, 1.47, 8.4], [3.54, 9.53, 11.14], [10.77, 6.99, 7.0], [8.95, 11.11, 8.74], [2.12, 9.68, 2.47], [11.06, 8.91, 1.79], [0.31, 1.62, 3.84], [7.52, 6.19, 1.29], [4.45, 4.65, 4.69], [7.71, 4.74, 3.94], [1.79, 7.27, 3.49], [10.21, 0.46, 0.88], [2.39, 1.23, 1.69], [9.2, 4.66, 6.62], [0.36, 4.8, 8.21], [9.55, 3.28, 1.85], [7.87, 1.76, 10.4], [5.3, 9.05, 6.51], [4.16, 3.09, 2.5], [4.73, 6.47, 7.19], [9.91, 2.62, 8.98], [7.14, 7.9, 8.48], [4.85, 0.3, 2.57], [2.02, 4.17, 3.66], [10.47, 8.68, 4.34], [9.09, 8.86, 11.08], [5.96, 7.34, 3.13], [1.95, 7.1, 8.29], [4.13, 8.86, 4.23], [3.42, 2.22, 4.8], [6.21, 8.39, 0.81], [0.21, 9.77, 7.38], [6.86, 7.27, 5.59], [5.33, 4.51, 11.18], [9.48, 6.21, 9.74], [2.13, 3.65, 11.14], [3.5, 5.73, 1.87], [10.46, 5.06, 4.03], [4.41, 6.92, 10.17], [2.03, 6.84, 11.14], [7.62, 1.92, 7.78], [7.5, 11.01, 1.34], [5.72, 10.96, 8.63], [8.36, 8.32, 2.61], [10.02, 0.25, 5.57], [6.73, 1.4, 5.09], [1.34, 9.71, 5.0], [4.95, 3.23, 6.96], [1.17, 0.5, 9.55], [2.25, 3.12, 6.84], [6.98, 2.33, 2.24], [3.8, 0.21, 6.26], [7.37, 4.51, 8.83], [8.98, 0.55, 3.16], [9.0, 9.13, 6.45], [0.59, 5.33, 1.65], [6.78, 9.96, 4.31], [9.34, 2.67, 4.66], [2.93, 9.71, 8.32], [4.86, 1.4, 11.18], [1.87, 5.73, 6.25], [3.52, 4.45, 8.97]], "Si": [[0.87, 6.2, 7.51], [7.07, 7.61, 1.96], [9.99, 1.2, 4.28], [8.68, 1.48, 8.96], [3.53, 3.56, 3.94]]}}, "density": {"method": "The volume that VASP's r²SCAN+rVV10 gave after the learned potential's quench.", "known_error": "It was 4% from the measured density (root mean square) in 45 oxide glasses and dense films.", "g_per_cm3": 5.79}, "thermal_conductivity": {"method": "Calculated by the harmonic theory of Allen and Feldman, in r²SCAN+rVV10 without spin, by our plane-wave PAW DFT code. That relaxed the cell's atoms again at its volume, to 0.003 eV/Å, and found its force constants by perturbation theory, at 500 eV and Γ. They were interpolated to 4×4×4 wavevectors, with the long-ranged forces of the Born charges. A mode's diffusivity sums its couplings to the others by the heat flux, and we gave that sum's delta function a Gaussian's standard deviation of 1.1 meV, which is four spacings of the lower half of the modes. The modes have Bose–Einstein statistics, and the structure is frozen at every temperature. Anharmonicity, the long free paths of sound waves, any electrons' heat and a film's interfaces are left out.", "known_error": "It usually reads low, and it failed its check on films. For about 55 bulk oxide glasses at room temperature, it gave a median 0.8 of the measured value, and 0.65 to 1.1 for eight in ten. About a quarter of those were measured as diffusivities, which we multiplied by our own heat capacities. For 19 oxide and nitride films the median was 0.8 too, but that range was 0.5 to 1.6, and it predicted the changes between one laboratory's films no better than assuming none. In–Zn and In–Ga–Zn oxides read 0.45 to 0.75, and no oxide of Hf or Zr could be checked. Other temperatures are nearly unchecked, and the cold values can be much lower still, as Si₃N₄'s was at 100 K.", "at_300_k_w_per_m_k": 0.682, "along_x_y_and_z_at_300_k_w_per_m_k": [0.638, 0.68, 0.729], "by_temperature_w_per_m_k": {"100 K": 0.35, "150 K": 0.477, "200 K": 0.57, "250 K": 0.636, "300 K": 0.682, "400 K": 0.74, "500 K": 0.773, "600 K": 0.792}}, "dielectric_response": {"method": "Perturbation theory in r²SCAN+rVV10 by our DFT code, on a shifted 2×2×2 mesh, with the ions' part from the harmonic modes at Γ. One soft mode can dominate that part in a cell.", "known_error": "These weren't themselves checked against measurements. In 356 oxide cells both constants were a median 2% above those of a method in VASP, whose static constant erred by about 25% against measured oxides. That one was 1.6 to 1.8 times too high for five of nine films with much La or Zr, and only 0.4 to 0.6 of the four highest measured constants, those of Nb₂O₅, SrTa₂O₆, LaLuO₃ and a bismuth borate.", "electronic_dielectric_constant": 3.63, "static_dielectric_constant": 15.6, "mean_born_charges_e": {"Al": 2.76, "Hf": 4.56, "La": 4.09, "O": -2.24, "Si": 3.16}}, "run_times": ["r²SCAN+rVV10 relaxation, perturbation theory with a field and Allen–Feldman sums in our DFT code (101 atoms): 755 s on 16 vCPUs (AMD EPYC)."]}